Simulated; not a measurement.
{"formula": "Li2Cu5Si4O14", "space_group": "P-1", "property": "band gap", "method": {"name": "HSE06, without phonons or spin–orbit coupling", "program": "dft", "known_error": "In our tests on nine magnetic oxides of copper, HSE06's gap was always wider than the measured one, by 1.4 eV on average."}, "notes": ["Whether the gap is direct is judged in the zone of the magnetic cell, which is twice as large as the crystal's primitive cell and folds its bands.", "Excitations within a partly filled d shell can absorb light far below this gap.", "The remaining notes are on the crystal's structure and ground state.", "r²SCAN can choose the wrong magnetic order, or give one to a crystal that really has none."], "structure": {"cell": {"a": 5.455, "b": 7.409, "c": 7.764, "alpha": 114.82, "beta": 90.16, "gamma": 106.26}, "sites": [["Li", "2i", 0.2341, 0.1097, 0.4483], ["Cu", "1a", 0, 0, 0], ["Cu", "2i", 0.0799, 0.3888, 0.8147], ["Cu", "2i", 0.3328, 0.4238, 0.2868], ["Si", "2i", 0.1997, 0.7853, 0.5975], ["Si", "2i", 0.4961, 0.2277, 0.8589], ["O", "2i", 0.0312, 0.1854, 0.2661], ["O", "2i", 0.1046, 0.8241, 0.4214], ["O", "2i", 0.2091, 0.6495, 0.0394], ["O", "2i", 0.2893, 0.5824, 0.5459], ["O", "2i", 0.3025, 0.2272, 0.018], ["O", "2i", 0.4098, 0.3366, 0.7324], ["O", "2i", 0.4643, 0.9831, 0.7165]], "relaxed_in": "r²SCAN", "starting_structure": "a measured one from the Crystallography Open Database"}, "values": {"band_gap_eV": 4.08, "gap_type": "indirect, but nearly direct", "least_direct_gap_eV": 4.1, "sizes_of_the_largest_moments_within_atomic_spheres_μB": {"Cu": 0.77}}, "ground_state": {"method": "r²SCAN", "program": "dft", "energy_above_hull_meV_per_atom": 42, "band_gap_eV": 1.61, "magnetic_order": "antiferromagnetic"}, "run_times": {"this_property": ["HSE06 single point with band energies (50 atoms, 18 k-points, bands at 8 k-points, spin-polarised): 2.4 min on 32 vCPUs (AMD EPYC)."]}}